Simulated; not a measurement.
{"material": "amorphous SiO₂/largely crystalline HfO₂ with an oxide layer of 50% Dy and 50% Sr", "family": "dipole layers between amorphous silica and largely crystalline hafnia", "design": {"dopant": "Dy", "codopant": "Sr", "share": 50}, "added_cations_1e14_per_cm2": {"Dy": 3.63, "Sr": 3.63}, "method": "Learned potentials made this structure. NEP89 quenched the two films, and PET-MAD relaxed them, and then, with every mass set to 25 u, melted the middle of the stack at 5000 K, held it at 3200 K for 4.5 ps, cooled it to 1400 K in 9 ps and then to 100 K, and relaxed it. r²SCAN in our DFT code at 500 eV (PAW, Γ point, dipole correction) then relaxed it for up to 12 steps, towards 0.12 eV/Å. Atoms tagged 0 stayed where the potentials put them, and those tagged 2 moved as one body. The undoped stacks' and crystalline oxides' values were calculated beforehand in our DFT code, with the same PAW files. A threshold shift is the vacuum step of a blank, which is the same stack with a layer of HfO₂, less this stack's. The learned potential is poor for open 4f shells, so it melted Y in place of Dy, and only the DFT relaxation tells the two apart. There Dy is trivalent, with its 4f electrons held in the core, so their levels are left out of the gap.", "check_against_measurements": "This method missed its check: for six elements, differences between mean shifts were 0.32 V off, where 0.25 was allowed and predicting no change gives 0.44. That supports a large change's direction, and not its size. The other quantities are unchecked. Measured with Dy alone, in other stacks: about −0.25 V from a 1 nm cap, of which an unknown share reached the interface (Van Elshocht et al., Journal of Vacuum Science and Technology B 27, 209, 2009). Measured with Sr alone, in other stacks: the most negative of five caps of unknown dose (Kirsch et al., Applied Physics Letters, 2008), whose shifts were 0.25 to 0.6 V in size (Sivasubramani et al., VLSI Symposium 2007).", "limits": "There is no silicon channel, gate metal or fixed charge, and the layer was put at the interface by hand. The potentials have no explicit long-range electrostatics. PET-MAD's energies favour large dipoles more than r²SCAN's do, so it probably exaggerates differences between layers. The slab's free faces can set its gap. The melt's height is fixed by an assumed volume for each oxide, which the added thickness mostly repeats.", "note": "This is one small glass. Its step scatters from glass to glass by 0.6 to 1.2 V, depending on the layer, so only the mean of many is a prediction. A state's shares are as our DFT code divides it among the atoms, and another division would give other shares.", "caution": "Some of these results are doubtful; see the notes after them.", "zero_of_the_shifts": "The blank only adds HfO₂ to HfO₂, which should shift nothing, yet its vacuum step lies 0.26 ± 0.05 V from that of the stack with no layer, for an unknown cause. So the zero of these shifts is unsure by about that much, and those from the blank were mostly more negative than the measured ones.", "threshold_shift_of_all_cells_V": {"mean": -0.905, "standard_error": 0.085, "cells": 127, "mean_from_the_stack_with_no_layer": -0.65}, "r2SCAN": {"vacuum_step_hafnia_less_silica_eV": -1.678, "slab_gap_eV": 4.309, "highest_filled_state_shares": {"Si": 0.01, "O": 0.95, "Hf": 0.04, "Dy": 0.0, "Sr": 0.0}, "lowest_empty_state_shares": {"Si": 0.0, "O": 0.42, "Hf": 0.55, "Dy": 0.0, "Sr": 0.03}, "threshold_shift_V": 0.411, "largest_force_left_eV_per_angstrom": 0.11, "dopants": {"Dy": {"effective_coordination_number": 5.03, "oxygen_bond_angstrom": 2.267, "share_of_its_oxygens_on_Si": 0.62, "share_of_its_oxygens_on_Hf": 0.44}, "Sr": {"effective_coordination_number": 4.47, "oxygen_bond_angstrom": 2.481, "share_of_its_oxygens_on_Si": 0.69, "share_of_its_oxygens_on_Hf": 0.38}}, "Si_O_Si_bridges": 39, "oxygens_on_one_Si": 18, "O_O_bonds": 0}, "structure_from_the_learned_potentials": {"cell_angstrom": [10.5, 10.5, 29.0], "elements": "Si O Si O O O O O O Si O O Si O O O Si O O O Si O O O Si O O O O O Si O Si Si Si Si Si Si O O O O O Si Si O O O Si O O Si O Si Si O O Si O Si O O O O Si O O O O O Si O O O O Hf O O O O Hf O O Hf O Hf Hf O O O O O Hf O Hf O Hf O Hf Hf Hf O Hf O Hf O Hf O Hf O O Hf O O Hf O Hf O O O O O O Hf Hf Hf Hf O O O O Hf O O O O O O O O O Hf O O Dy O Sr Sr O O Dy O O O Sr O O Sr O O Dy Dy", "tags": "110101100111101110000000111110101111000111001001001010011001101110010001122221121222121211112112111212122211222112112211121112211222222211112212111111111111111111", "positions_angstrom": [[9.058, 4.951, 13.264], [8.079, 10.482, 11.979], [9.562, 9.841, 6.476], [0.296, 8.304, 11.702], [8.583, 8.67, 5.867], [10.475, 1.188, 11.413], [2.51, 1.954, 11.937], [3.155, 3.699, 8.031], [9.185, 4.072, 5.771], [0.68, 3.827, 14.93], [2.111, 0.261, 9.992], [9.587, 9.789, 9.918], [7.692, 7.345, 9.572], [2.905, 9.26, 7.763], [3.732, 8.808, 10.322], [6.369, 3.343, 10.283], [2.533, 9.289, 9.355], [1.441, 1.63, 7.466], [7.373, 2.01, 5.95], [2.531, 6.176, 7.481], [7.741, 3.559, 6.402], [5.068, 5.57, 7.76], [2.299, 7.861, 5.54], [6.284, 1.317, 8.222], [5.202, 8.983, 14.296], [1.288, 2.794, 9.747], [8.295, 1.635, 9.952], [3.677, 9.463, 13.999], [2.685, 3.884, 17.884], [8.574, 0.166, 7.492], [9.107, 0.548, 10.818], [7.752, 3.458, 8.057], [6.696, 4.762, 11.119], [7.14, 2.44, 9.156], [4.102, 3.764, 17.025], [7.37, 8.976, 12.15], [7.122, 0.737, 6.965], [2.515, 6.272, 5.863], [0.587, 4.054, 7.486], [5.822, 9.147, 12.719], [6.336, 1.298, 17.788], [3.482, 5.63, 9.86], [2.121, 0.061, 5.562], [1.067, 1.28, 5.897], [0.67, 7.204, 12.829], [4.037, 5.784, 5.386], [10.129, 0.573, 5.563], [1.262, 8.278, 9.396], [3.575, 5.255, 8.315], [0.416, 9.106, 6.987], [8.33, 5.551, 14.604], [7.108, 8.424, 6.566], [7.981, 4.512, 12.113], [5.492, 5.781, 6.2], [1.964, 9.177, 6.437], [7.06, 5.9, 9.972], [5.412, 5.228, 11.986], [1.657, 3.068, 8.203], [7.347, 8.009, 8.126], [1.462, 1.565, 10.805], [9.309, 7.238, 9.704], [6.373, 9.893, 6.407], [1.142, 5.404, 15.083], [9.998, 3.708, 13.789], [10.362, 8.382, 10.159], [0.985, 2.749, 5.188], [1.237, 5.369, 5.315], [4.193, 2.237, 16.441], [6.233, 7.219, 5.934], [6.572, 4.59, 5.874], [0.334, 4.105, 5.885], [10.135, 5.978, 12.607], [0.734, 6.74, 20.217], [2.335, 8.158, 21.991], [0.572, 3.225, 23.806], [4.084, 7.045, 22.278], [5.83, 5.638, 21.792], [7.213, 2.905, 15.917], [4.096, 1.166, 19.982], [7.588, 0.418, 23.743], [5.927, 0.446, 19.53], [4.08, 3.229, 23.805], [0.578, 0.416, 23.749], [4.078, 1.794, 22.28], [5.506, 3.995, 17.933], [0.584, 7.042, 22.285], [9.151, 5.443, 19.637], [7.576, 3.228, 23.802], [5.028, 1.79, 13.838], [9.316, 2.051, 18.218], [0.648, 1.739, 20.123], [5.779, 6.626, 17.959], [9.326, 4.378, 23.379], [10.489, 3.671, 16.416], [5.674, 5.259, 19.706], [2.322, 0.381, 21.795], [9.341, 0.603, 19.664], [9.451, 7.122, 18.494], [5.866, 1.52, 15.569], [2.326, 4.377, 23.38], [2.214, 0.412, 19.634], [5.828, 2.909, 21.985], [0.893, 8.015, 18.652], [4.077, 5.669, 23.746], [0.574, 1.791, 22.278], [4.09, 8.477, 23.806], [7.474, 7.947, 18.38], [0.34, 9.759, 19.476], [5.829, 4.379, 23.374], [7.584, 8.478, 23.804], [5.834, 8.161, 21.983], [4.108, 7.912, 18.269], [7.471, 4.192, 19.793], [9.327, 5.638, 21.799], [2.425, 5.289, 19.693], [8.456, 4.908, 17.661], [9.337, 9.63, 23.375], [9.338, 8.159, 21.991], [1.791, 1.155, 17.806], [3.516, 8.658, 16.577], [8.147, 9.763, 18.82], [0.589, 8.474, 23.812], [4.048, 4.24, 20.126], [0.763, 2.861, 18.048], [7.501, 3.053, 17.935], [7.579, 1.794, 22.273], [5.837, 9.627, 23.375], [7.489, 6.793, 20.103], [2.718, 9.058, 19.197], [5.831, 0.385, 21.792], [7.575, 5.67, 23.752], [7.584, 7.044, 22.279], [4.081, 0.418, 23.748], [2.325, 2.906, 21.994], [9.332, 0.384, 21.788], [2.32, 5.633, 21.796], [4.286, 4.846, 15.805], [5.678, 9.079, 18.896], [0.47, 4.396, 19.34], [6.158, 9.984, 15.213], [0.578, 5.666, 23.756], [2.335, 9.627, 23.38], [7.538, 1.524, 20.18], [9.326, 2.912, 21.986], [9.752, 6.13, 16.308], [0.604, 7.955, 16.694], [3.607, 3.656, 13.347], [2.603, 0.574, 15.54], [2.278, 6.757, 12.784], [7.073, 8.385, 10.664], [2.408, 7.298, 15.259], [1.83, 2.75, 14.749], [0.517, 7.994, 14.232], [7.859, 7.571, 16.437], [4.273, 0.355, 11.849], [4.119, 6.772, 20.121], [5.221, 7.402, 14.675], [8.938, 9.232, 14.971], [8.176, 8.124, 13.18], [2.446, 6.6, 18.126], [4.012, 6.91, 11.39], [6.379, 5.908, 15.763]]}, "structure_after_r2SCAN": {"cell_angstrom": [10.5, 10.5, 29.0], "elements": "Si O Si O O O O O O Si O O Si O O O Si O O O Si O O O Si O O O O O Si O Si Si Si Si Si Si O O O O O Si Si O O O Si O O Si O Si Si O O Si O Si O O O O Si O O O O O Si O O O O Hf O O O O Hf O O Hf O Hf Hf O O O O O Hf O Hf O Hf O Hf Hf Hf O Hf O Hf O Hf O Hf O O Hf O O Hf O Hf O O O O O O Hf Hf Hf Hf O O O O Hf O O O O O O O O O Hf O O Dy O Sr Sr O O Dy O O O Sr O O Sr O O Dy Dy", "tags": "110101100111101110000000111110101111000111001001001010011001101110010001122221121222121211112112111212122211222112112211121112211222222211112212111111111111111111", "positions_angstrom": [[9.012, 4.867, 13.12], [8.085, 10.4, 11.886], [9.562, 9.841, 6.476], [0.21, 8.27, 11.608], [8.583, 8.67, 5.867], [10.48, 1.12, 11.337], [2.545, 1.836, 11.869], [3.155, 3.699, 8.031], [9.185, 4.072, 5.771], [0.59, 3.654, 14.746], [2.094, 0.205, 9.925], [9.589, 9.742, 9.802], [7.727, 7.266, 9.516], [2.905, 9.26, 7.763], [3.749, 8.766, 10.289], [6.307, 3.302, 10.235], [2.534, 9.234, 9.339], [1.441, 1.63, 7.466], [7.373, 2.01, 5.95], [2.531, 6.176, 7.481], [7.741, 3.559, 6.402], [5.068, 5.57, 7.76], [2.299, 7.861, 5.54], [6.284, 1.317, 8.222], [5.112, 8.856, 14.134], [1.303, 2.772, 9.745], [8.292, 1.614, 9.932], [3.635, 9.39, 13.762], [2.493, 3.638, 17.69], [8.574, 0.166, 7.492], [9.112, 0.482, 10.741], [7.752, 3.458, 8.057], [6.667, 4.732, 11.018], [7.142, 2.427, 9.142], [3.916, 3.542, 16.834], [7.422, 8.9, 12.155], [7.122, 0.737, 6.965], [2.515, 6.272, 5.863], [0.587, 4.054, 7.486], [5.831, 9.023, 12.61], [6.133, 1.066, 17.605], [3.491, 5.629, 9.865], [2.121, 0.061, 5.562], [1.067, 1.28, 5.897], [0.631, 7.196, 12.73], [4.037, 5.784, 5.386], [10.129, 0.573, 5.563], [1.288, 8.201, 9.364], [3.575, 5.255, 8.315], [0.416, 9.106, 6.987], [8.211, 5.354, 14.462], [7.108, 8.424, 6.566], [7.987, 4.456, 11.935], [5.492, 5.781, 6.2], [1.964, 9.177, 6.437], [7.049, 5.83, 9.851], [5.429, 5.219, 11.936], [1.657, 3.068, 8.203], [7.347, 8.009, 8.126], [1.467, 1.497, 10.752], [9.347, 7.151, 9.565], [6.373, 9.893, 6.407], [0.97, 5.235, 14.996], [9.946, 3.596, 13.568], [10.35, 8.326, 10.046], [0.985, 2.749, 5.188], [1.237, 5.369, 5.315], [4.033, 2.038, 16.19], [6.233, 7.219, 5.934], [6.572, 4.59, 5.874], [0.334, 4.105, 5.885], [10.063, 5.985, 12.591], [0.538, 6.467, 20.031], [2.127, 7.874, 21.804], [0.364, 2.941, 23.619], [3.876, 6.76, 22.09], [5.622, 5.354, 21.605], [6.993, 2.84, 15.824], [3.89, 0.897, 19.788], [7.38, 0.134, 23.556], [5.723, 0.196, 19.326], [3.872, 2.945, 23.617], [0.371, 0.132, 23.561], [3.87, 1.51, 22.092], [5.281, 3.737, 17.799], [0.376, 6.758, 22.097], [8.97, 5.178, 19.479], [7.368, 2.944, 23.615], [5.069, 1.732, 13.612], [9.124, 1.737, 17.988], [0.444, 1.467, 19.927], [5.58, 6.374, 17.76], [9.119, 4.093, 23.192], [10.341, 3.378, 16.189], [5.462, 4.999, 19.526], [2.115, 0.097, 21.607], [9.133, 0.332, 19.469], [9.239, 6.861, 18.361], [5.75, 1.375, 15.379], [2.118, 4.093, 23.192], [2.016, 0.148, 19.424], [5.62, 2.625, 21.797], [0.691, 7.745, 18.471], [3.869, 5.384, 23.558], [0.366, 1.507, 22.09], [3.883, 8.193, 23.619], [7.254, 7.677, 18.227], [0.133, 9.506, 19.239], [5.621, 4.094, 23.186], [7.376, 8.193, 23.616], [5.627, 7.877, 21.795], [3.908, 7.668, 18.1], [7.253, 3.937, 19.647], [9.119, 5.353, 21.611], [2.227, 5.024, 19.495], [8.366, 4.58, 17.571], [9.129, 9.346, 23.188], [9.13, 7.875, 21.803], [1.609, 0.902, 17.592], [3.317, 8.478, 16.432], [7.931, 9.51, 18.618], [0.381, 8.19, 23.624], [3.833, 3.987, 19.966], [0.559, 2.589, 17.858], [7.296, 2.8, 17.829], [7.372, 1.509, 22.086], [5.629, 9.342, 23.187], [7.271, 6.525, 19.932], [2.507, 8.785, 19.04], [5.624, 0.101, 21.605], [7.367, 5.386, 23.564], [7.376, 6.76, 22.091], [3.873, 0.134, 23.56], [2.117, 2.621, 21.807], [9.125, 0.1, 21.6], [2.113, 5.349, 21.609], [4.114, 4.67, 15.654], [5.472, 8.819, 18.743], [0.283, 4.119, 19.163], [5.991, 9.828, 15.129], [0.37, 5.382, 23.569], [2.128, 9.343, 23.192], [7.337, 1.276, 19.98], [9.118, 2.628, 21.798], [9.558, 5.791, 16.207], [0.334, 7.671, 16.532], [3.579, 3.576, 13.172], [2.434, 0.378, 15.25], [2.204, 6.642, 12.698], [7.199, 8.243, 10.69], [2.273, 7.058, 15.156], [1.771, 2.628, 14.537], [0.614, 8.059, 14.097], [7.681, 7.27, 16.311], [4.374, 0.32, 11.676], [3.907, 6.506, 19.928], [5.042, 7.255, 14.469], [9.048, 8.995, 15.146], [8.187, 8.122, 13.268], [2.248, 6.355, 17.914], [4.0, 6.912, 11.427], [6.197, 5.734, 15.526]]}, "notes_on_the_results": {"known_limit": "Where our DFT code holds a lanthanide's 4f shell in the core, it uses pslibrary's PAW files with an added f projector. That projector was set by agreement with VASP, so a repeat in VASP isn't wholly independent. "}, "run_times": ["melt and quench of 2 cells with the learned potential PET-MAD, 64 runs (162 atoms): 2,756 to 5,917 s each on 4 vCPUs (AMD EPYC, Intel Xeon).", "r²SCAN relaxation in our DFT code, 128 runs (162 atoms): 117 to 657 s each on 16 vCPUs (AMD EPYC, Intel Xeon).", "HSE06 single point in our DFT code, 3 runs (162 atoms): 577 to 1,061 s each on 16 vCPUs (AMD EPYC, Intel Xeon)."]}